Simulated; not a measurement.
{"formula": "BaAg3Ga2", "space_group": "P6/mmm", "property": "optical response and colour of a metal", "method": {"name": "r²SCAN", "program": "dft", "known_error": "In our tests on 21 metals, its reflectance near 633 nm missed the measured one by 4 percentage points in the median, but by 19 to 28 in copper, TiN and AuAl₂, and in an earlier test by 38 in VN."}, "notes": ["The spectrum is that of independent particles, without local fields or spin–orbit coupling. The free electrons' damping isn't calculated, but taken as 0.1 eV. The transitions between bands are smeared by 0.1 eV, and their lifetimes, which would smooth peaks and dips, are left out.", "A reflectance is a flat surface's at normal incidence, and the colour is that of its mirror reflection in daylight. They and ε are means over polarisations. The film is free-standing and has that mean ε, and the sunlight is AM1.5G. The sphere is far smaller than the wavelength, and a value for a range is a mean over photon energy.", "r²SCAN puts the filled d bands of Ag too high, so any transitions from them begin too low, in a true metal by some tenths of an eV.", "The lowest plasmon is taken as the first energy at which ε₁ rises through zero with an ε₂ under 2, or under 5 if that zero is sharp. The strongest peak of energy loss can lie far higher. Over 8 eV ε₁ often grazes zero, so the plasmon can be many eV wide, and another zero could have counted. Its energy hasn't been tested against measurement."], "values": {"unscreened_plasma_energy_of_free_electrons_eV": 5.25, "least_unscreened_plasma_energy_over_polarisations_eV": 4.24, "polarisation_of_plasmon_and_onset": "along c", "lowest_plasmon_eV": 9.47, "interband_onset_eV": null, "reflectance_percent": {"450 nm": 69, "550 nm": 70, "633 nm": 73, "650 nm": 73}, "permittivity_at_633_nm": {"ε1": -15, "ε2": 17}, "interband_ε2": {"0.5 eV": 82, "0.75 eV": 42, "1 eV": 23, "1.25 eV": 25, "1.5 eV": 19, "2 eV": 15, "3 eV": 5.0, "5 eV": 4.6}, "plasmonic_quality_−ε1/ε2_at_633_nm": 0.89, "colour_CIELAB": {"L*": 87, "a*": 0, "b*": 2, "C*": 2}, "sunlight_absorbed_by_an_opaque_piece_percent": 29, "daylight_through_a_10_nm_film_percent": 30, "width_of_hyperbolic_range_eV": 0.0, "absorption_of_a_small_sphere_in_water_um2_per_um3": {"400 to 700 nm": 25, "700 to 1350 nm": 4.3}, "mean_interband_ε2_from_800_to_2500_nm": 34}, "structure": {"cell": {"a": 5.97, "c": 4.291}, "sites": [["Ba", "1a", 0, 0, 0], ["Ag", "3g", 0.5, 0, 0.5], ["Ga", "2c", "1/3", "2/3", 0]], "relaxed_in": "r²SCAN", "starting_structure": "a calculated one from the Alexandria database"}, "ground_state": {"method": "r²SCAN", "program": "dft", "energy_above_hull_meV_per_atom": 89, "magnetic_order": "none"}, "notes_on_the_results": {"notes": ["The free electrons' plasma energy is 5.25 eV (4.2 across c and 6.8 along c). The plasmon is given for light polarised along c, where the crystal conducts best. With the transitions between bands, the lowest plasmon lies at 9.47 eV, where that polarisation's ε₁ rises through zero and ε₂, with the free electrons' part, is 1.3.", "Up to 8 eV, the mean ε₂ of the transitions between bands has local peaks of 8.3 at 3.5 eV and 4.7 at 4.9 eV. For light polarised along c, the ε₂ of the transitions between bands is already over 1 at 0.3 eV, the lowest energy that is looked at, so no onset is given. A clear window, in which it stays under 1 just above the plasmon, is looked for only where the plasmon lies under 5 eV.", "At 633 nm, by axis, ε is −13 + 20i across c and −18 + 9.5i along c. Depending on the polarisation, it reflects 69% across c and 81% along c, a contrast of 13 points by the unrounded values.", "Between 0.5 and 5 eV, a small sphere of it in water absorbs with its most prominent peak at 3.88 eV, where its cross-section for each volume is 102 μm² per μm³ and ε is −3.0 + 4.0i. The sphere's plasmon needs ε₁ near −3.5 and a small ε₂.", "The remaining notes are on the crystal's structure and ground state.", "Another structure of this formula, one from Alexandria in space group Cmcm, lies 64 meV per atom below the crystal."]}, "run_times": {"this_property": ["r²SCAN single point with independent-particle optics (6 atoms, 640 k-points, 92 bands, k·p interpolation between the k-points): 29 s on 4 vCPUs (AMD EPYC)."]}}